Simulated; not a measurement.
{"title": "Cl₂ breaking its Cl–Cl bond, on bare θ-TaN(0001), ending in Ta", "sort": "an etchant's dissociation", "process": "chemical etching, by neutral molecules or atoms in a vacuum, with no ions, light or solvent", "equation": "the surface + Cl₂(g) → 2 Cl (each on 3 Ta)", "notation": "A star marks an atom that is bound to the rest of the solid, a dot a dangling bond, and (g) one molecule or atom in the gas.", "surface": "bare θ-TaN(0001), ending in Ta.", "molecules": ["Cl₂, chlorine"], "series": [{"series": "A molecule breaks one of its bonds on a bare surface (the surface: bare θ-TaN(0001), ending in Ta)", "what_changes": "the etchant", "here": "Cl₂"}, {"series": "A molecule breaks one of its bonds on a bare surface (the etchant: Cl₂)", "what_changes": "the surface and its site", "here": "bare θ-TaN(0001), ending in Ta"}], "method": {"slab": "The slab was cut from the bulk crystal, with 7 atomic layers, and Ta outermost on both sides. The lowest 3 are held at the bulk's places. For this record DFT relaxed all but the 36 held atoms of the slab's 84 (Ta₄₈N₃₆), in a periodic cell of 10.15 by 10.15 Å at 120° (0.89 nm²) that is 25 Å high.", "dft": "Plane-wave PAW DFT, with a cutoff of 510 eV (around which the plane waves fade out), a 3×3 mesh of k-points shifted from Γ by 0.5 and 0.5 of a step, Gaussian smearing of 0.2 eV and a dipole correction. Each gas is one molecule in a box, at the same cutoff. Structures were converged on r²SCAN+rVV10's own forces, to 0.03 eV/Å unless a doubt says otherwise, by our optimiser, in which a learned potential only chooses the next point. Each energy is then a single point with a search for lower electronic states, magnetic ones included. The values in rev-vdW-DF2 and RPBE are such single points on r²SCAN+rVV10's structures, and not those methods' own minima or saddles. RPBE has no dispersion term, so can put a state that dispersion binds, as it does a large adsorbed molecule, far too high.", "search": "Paths were searched with the potential PET-MAD (PET-MAD-S 1.6, learned from r²SCAN without spin), with D3(BJ) added. From 2 choices of reacting atoms it relaxed 80 poses with the bonds half made, tried to climb from 16 of them to saddles, and drove the bonds from 10 other starts, and found 10 paths, repeats included. The choices were of these sorts: with only Cl drawn to Ta; with Cl drawn to Ta and Cl to Ta. One of the lowest paths was then tried in DFT. A lower path, or another reaction altogether, may exist. Any barrier between the gas and the path's start wasn't searched for in DFT. Beside those counts, a second search from 40 new starts, with another learned potential, offered DFT no further path. The lowest product was sought from poses of the whole gas, and then by 343 relaxations in another learned potential, with the fragments set down at random sites or as in like cases' products. DFT relaxed 4 of the forms that those searches gave. The times that are listed leave out those searches' runs on the potentials.", "zero_point_terms": "They are harmonic, from the vibrations of 9 atoms at and around the reacting bonds, with all the others held."}, "known_errors": ["This sort of step hasn't been checked against measurements. Where 17 saddles from the same search were set against experiments, mostly for small molecules on silicon and metals, r²SCAN+rVV10's energy from the gas was off by 0.38 eV on average (70% of their mean size), and too low in 16. In a related check of 14 measured bonds of H, O, Cl and I atoms to metals, r²SCAN+rVV10 overbound by a mean 12% (28% in the four with a halogen), where RPBE erred by 5%.", "In a random 44 steps with a whole barrier, a harder search from another seed moved that by a mean 0.04 eV (3%), and lowered no highest saddle by over 0.05 eV, but in two it found only a barrier 0.3 or 0.5 eV (5 or 48%) higher. Of eight with a partial or stray path, it lowered one by 1.05 eV (75% of those barriers' mean). Of 11 with no barrier, it gave a saddle in one. ", "Energies are electronic ones, extrapolated to no smearing, with no zero-point, thermal or entropy terms and no spin–orbit coupling. They hold for this slab and coverage, and the slab's size wasn't varied for this case."], "doubts": ["Some of these results are doubtful; see the notes after them."], "reacting_bonds": {"mechanism_searched": "One Cl–Cl bond parts. The halves were drawn towards open atoms of the surface, but are free to end anywhere, or to part further.", "site_and_mechanism": "with Cl drawn to Ta and Cl to Ta", "bonds_to_break": ["Cl85–Cl86"], "pairs_that_the_search_drew_together": ["Ta73–Cl85", "Ta74–Cl86"]}, "outcome": "No barrier was found along this path. DFT followed it downhill to the reacted state. It starts 0.25 eV below the reactants apart, with the gas's nearest atom 4.0 Å from one of the surface's. The lowest product found is another form of 2 Cl (each on 3 Ta).", "values": [{"quantity": "barrier from the path's start to its end", "definition": "No saddle was found, in r²SCAN+rVV10. The other methods didn't test that.", "eV": {"r²SCAN+rVV10": 0.0}}, {"quantity": "reaction energy", "definition": "The energy of the path's end less that of the reactants apart. It's negative where the step releases energy. The product is the minimum in which this path ends, and may not be the lowest.", "eV": {"r²SCAN+rVV10": -7.59, "rev-vdW-DF2": -6.96, "RPBE": -5.92}, "agreement": "The slab's 2 methods with dispersion agree on the sign, and span 0.63 eV, or 8% of r²SCAN+rVV10's value. RPBE, without dispersion, has the same sign as r²SCAN+rVV10.", "zero_point_term_to_add_eV": {"r²SCAN+rVV10": 0.04}}, {"quantity": "reaction energy to the lowest product found", "definition": "The energy of the same bond's splitting, to the lowest product of a separate search over sites and conformers, which a learned potential proposed and DFT relaxed. No path to that product was calculated. This case's series take this value. In it Cl85 is bonded to Ta77, Ta73 and Ta74; Cl86 is bonded to Ta83, Ta79 and Ta80.", "eV": {"r²SCAN+rVV10": -7.9, "rev-vdW-DF2": -7.16, "RPBE": -6.07}, "agreement": "The slab's 2 methods with dispersion agree on the sign, and span 0.74 eV, or 9% of r²SCAN+rVV10's value. RPBE, without dispersion, has the same sign as r²SCAN+rVV10."}], "notes": ["In rev-vdW-DF2 the atoms' moments differ much from r²SCAN+rVV10's in the path's end.", "In RPBE the atoms' moments differ much from r²SCAN+rVV10's in the path's end."], "states": {"about": "All of these are r²SCAN+rVV10's, unless a key names another method. An atom's number is its place in the cell, and a bonded neighbour is any atom within about 1.3 times the sum of the covalent radii, which at a saddle can be a mere contact. Energies count from the surface before the step, with any arriving gas far away. Atoms' moments are Hirshfeld's. Where a molecule has no bound empty level, its LUMO is a state of its box. A d band's centre is taken from 10 eV below the Fermi level to 5 eV above. The dipole is the whole cell's, and is positive where its positive end is on top.", "in_order": [{"state": "the surface before the step", "is": "a minimum", "bonded_neighbours_Å": {"Ta73": "N61 2.24, N70 2.24, N72 2.24", "Ta74": "N71 2.24, N61 2.24, N62 2.24"}, "bader_charges_e": {"Ta73": 0.79, "Ta74": 0.79}, "work_function_eV": 5.23, "d_band_centres_from_the_fermi_level_eV": {"Ta73": 0.51, "Ta74": 0.51}, "dipole_e_Å": 0.01}, {"state": "the arriving gas", "is": "a molecule of Cl₂", "lengths_Å": {"Cl85–Cl86": 1.99}, "bonded_neighbours_Å": {"Cl85": "Cl86 1.99", "Cl86": "Cl85 1.99"}, "bader_charges_e": {"Cl85": 0.0, "Cl86": 0.0}, "homo_lumo_gap_eV": {"r²SCAN+rVV10": 3.47}}, {"state": "the path's start", "is": "no minimum, but the point from which DFT's free relaxation began, as the potential's search placed it", "energy_eV": -0.25, "lengths_Å": {"Cl85–Cl86": 2.0, "Ta73–Cl85": 3.98, "Ta74–Cl86": 4.32}}, {"state": "the path's end", "is": "a minimum", "energy_eV": -7.59, "lengths_Å": {"Cl85–Cl86": 4.48, "Ta73–Cl85": 2.51, "Ta74–Cl86": 2.56}, "bonded_neighbours_Å": {"Ta73": "N70 2.20, N61 2.23, N72 2.25, Cl85 2.51", "Ta74": "N61 2.24, N62 2.25, N71 2.26, Cl86 2.56", "Cl85": "Ta73 2.51, Ta84 2.52, Ta76 2.53", "Cl86": "Ta77 2.55, Ta74 2.56, Ta81 2.56"}, "bader_charges_e": {"Ta73": 1.02, "Ta74": 0.98, "Cl85": -0.7, "Cl86": -0.72, "sum over the atoms from the gas": -1.42}, "moments_muB": {"cell": 2.81, "Ta73": 0.14, "Ta74": 0.14, "Cl85": 0.02, "Cl86": 0.04}, "work_function_eV": 4.8, "dipole_e_Å": 0.22, "other_bonds_since_the_reactants": "Ta76–Cl85, Ta77–Cl86, Ta81–Cl86 and Ta84–Cl85 formed"}]}, "structures": {"about": "Positions in Å of the reacting groups and the atoms that hold them, with the vacuum along +z. The minima and saddles are r²SCAN+rVV10's. The slab is periodic in its plane, so two bonded atoms may be printed a cell apart.", "the path's start": "N61 -1.69 5.86 13.18; N62 -1.69 8.79 13.18; N70 -4.23 4.40 13.18; N71 -4.23 7.33 13.18; N72 -1.69 2.93 13.18; Ta73 -2.54 4.40 14.66; Ta74 -2.54 7.33 14.65; Ta76 0.00 2.93 14.65; Ta77 0.00 5.86 14.65; Ta81 0.00 8.79 14.65; Ta84 -2.54 1.46 14.65; Cl85 -2.47 4.98 18.59; Cl86 -2.49 6.95 18.96", "the path's end": "N61 -1.70 5.86 13.19; N62 -1.69 8.79 13.19; N70 -4.24 4.39 13.17; N71 -4.23 7.33 13.18; N72 -1.69 2.92 13.22; Ta73 -2.59 4.43 14.64; Ta74 -2.53 7.32 14.67; Ta76 0.05 2.94 14.65; Ta77 0.02 5.89 14.67; Ta81 0.00 8.79 14.67; Ta84 -2.58 1.40 14.65; Cl85 -1.72 2.93 16.46; Cl86 -0.84 7.32 16.60"}, "notes_on_the_results": {"doubts": ["θ-TaN has the structure of WC, and isn't the usual hexagonal phase, ε. Barrier films are mostly cubic or amorphous.", "The program warned of the electronic state or energy of the surface before the step (unconfirmed nonmagnetic state).", "The program warned of the electronic state or energy of the path's start (unconfirmed nonmagnetic state)."]}, "run_times": ["search for the step's paths with the learned potential PET-MAD and D3(BJ) (86 atoms): 491 s on 16 vCPUs (AMD EPYC).", "starts for a second search with the learned potential PET-MAD and D3(BJ) (86 atoms): 295 s on 8 vCPUs (AMD EPYC).", "searches for saddles and their ends with a learned potential, and not DFT (86 atoms): 18 s on one shared H100.", "r²SCAN+rVV10 relaxation, with the learned potential PET-MAD choosing the steps, 6 runs (84 to 86 atoms): 393 to 542 s each on 16 vCPUs (AMD EPYC, AMD EPYC 9755).", "r²SCAN+rVV10 single point, with a search for lower electronic states, 8 runs (84 to 86 atoms): 3,442 to 9,218 s each on 16 vCPUs (AMD EPYC, AMD EPYC 9755, Intel Xeon, Intel Xeon 6975P-C).", "r²SCAN+rVV10 relaxation of a molecule in the DFT code, with the learned potential PET-MAD choosing the steps (2 atoms): 10 s on 8 vCPUs (AMD EPYC).", "r²SCAN+rVV10 single point of a molecule in the DFT code, with a search for lower electronic states (2 atoms): 13 s on 8 vCPUs (AMD EPYC).", "r²SCAN+rVV10 search for saddles and their ends in the DFT code, with the learned potential PET-MAD choosing the steps (86 atoms): 2,338 s on 16 vCPUs (Intel Xeon).", "rev-vdW-DF2 single point, with a search for lower electronic states, 3 runs (84 to 86 atoms): 487 to 575 s each on 16 vCPUs (AMD EPYC, Intel Xeon 6975P-C).", "RPBE single point, with a search for lower electronic states, 3 runs (84 to 86 atoms): 485 to 611 s each on 16 vCPUs (AMD EPYC, Intel Xeon 6975P-C).", "rev-vdW-DF2 single point of a molecule in the DFT code, with a search for lower electronic states (2 atoms): 9 s on 8 vCPUs (AMD EPYC).", "RPBE single point of a molecule in the DFT code, with a search for lower electronic states (2 atoms): 5 s on 8 vCPUs (AMD EPYC).", "r²SCAN+rVV10 force constants by finite differences in the DFT code, 2 runs (84 to 86 atoms): 2,128 to 3,188 s each on 16 vCPUs (AMD EPYC, Intel Xeon).", "r²SCAN+rVV10 force constants by finite differences in the DFT code (2 atoms): 23 s on 8 vCPUs (AMD EPYC)."]}